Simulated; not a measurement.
{"formula": "MgCdTeSe", "space_group": "Cc", "property": "spin–orbit splittings at the band edges", "method": {"name": "r²SCAN with spin–orbit coupling", "program": "dft", "known_error": "In our tests on 11 semiconductors with no atom heavier than tellurium, r²SCAN's split-off energies were typically 5% under the measured ones (in Carrier and Wei, arXiv:cond-mat/0403409), while its gaps are usually too narrow, and its spin splittings have had only one test against measurement (Sakano et al., arXiv:1205.3005)."}, "notes": ["The bands, and so the gap, were made self-consistent with spin–orbit coupling, with no atom moved.", "The remaining notes are on the crystal's structure and ground state.", "The gap in r²SCAN+rVV10 is typically 20 to 30% too narrow, by our tests.", "With spin–orbit coupling a gap in r²SCAN+rVV10 is usually too narrow, so it needn't be nearer the real one than the gap without."], "values": {"r²SCAN_gap_without_the_coupling_eV": 2.02, "r²SCAN_gap_with_the_coupling_eV": 1.86, "valence_top_at": "Γ", "conduction_bottom_at": "Γ", "valence_split_off_energy_eV": 0.62, "valence_spin_splitting_meV": 0, "valence_spin_splitting_coefficient_α_eV_Å": 0.11, "conduction_spin_splitting_meV": 0, "conduction_spin_splitting_coefficient_α_eV_Å": 0.13}, "structure": {"cell": {"a": 8.828, "b": 8.826, "c": 7.632, "beta": 125.17}, "sites": [["Mg", "4a", 0, 0.1096, 0], ["Cd", "4a", 0.0245, 0.3659, 0.4991], ["Te", "4a", 0.3841, 0.1302, 0.2493], ["Se", "4a", 0.3933, 0.3793, 0.7497]], "relaxed_in": "r²SCAN+rVV10", "starting_structure": "a calculated one from the Open Quantum Materials Database"}, "ground_state": {"method": "r²SCAN+rVV10", "program": "dft", "energy_above_hull_meV_per_atom": 74, "magnetic_order": "none"}, "notes_on_the_results": {"notes": ["Without the coupling, the valence edge at Γ has three levels within 151 meV. With it, the second pair of levels there lies 103 meV lower than the first, and the third 684 meV lower. That fits one threefold level which the crystal field has split, with a split-off energy of 622 meV, though the levels' orbitals weren't examined.", "Without the coupling, the conduction edge isn't a threefold level that lies clear of the other bands, so it gets no split-off energy.", "Spins at the valence edge: the band's two branches lie within 1 meV of each other. Near Γ they part by 2αk, with a linear coefficient α of 0.11 eV Å roughly along [1 0 2], 0.08 along [0 1 0], and next to nothing at right angles to both. The spins circle round the point at right angles to k, in Rashba's pattern. Their component along any one axis makes up at most 75% of their squared length, with each direction of k weighted by its splitting squared. But the spin–orbit field that splits the branches keeps less to one axis than the spins do, since they follow it more fully along some axes than along others. The field's share, which is the largest α² over the sum of α² along α's three principal axes, is 67%, and counts as the overall share. Rashba's pattern makes up 92% of the spins' squared length, with the same weights.", "Spins at the conduction edge: the band's two branches lie within 1 meV of each other. Near Γ they part by 2αk, with a linear coefficient α of 0.13 eV Å roughly along [2 0 3], 0.10 along [0 1 0], and next to nothing at right angles to both. The spins circle round the point at right angles to k, in Rashba's pattern. Their component along any one axis makes up at most 60% of their squared length, with each direction of k weighted by its splitting squared. Rashba's pattern makes up 97% of the spins' squared length, with the same weights."]}, "run_times": {"this_property": ["r²SCAN single point, 2 runs (8 atoms): 8 s (36 k-points) and 21 s (147 k-points) on 4 vCPUs (AMD EPYC).", "r²SCAN single point with band energies, 2 runs (8 atoms, 36 k-points): 11 s (bands at 5 k-points) and 30 s (bands at 106 k-points) on 4 vCPUs (AMD EPYC).", "r²SCAN+SOC single point with band energies (8 atoms, 36 k-points, with a search for the band edges over many further k-points): 30 s on 16 vCPUs (AMD EPYC).", "Together these used 13 vCPU-minutes."]}}